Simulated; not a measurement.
{"formula": "CaCu3O4", "space_group": "Pm-3n", "property": "infrared spectrum", "method": {"name": "PBEsol+U (U = 7 eV on Cu), from the harmonic vibrations at Γ and the Born charges", "program": "dft", "known_error": "In our tests of r²SCAN on 200 measured infrared and Raman lines of 41 crystals, half of the frequencies were within 1.6% and nine in ten within 7%, soft ones worst, but no intensity was compared with a measurement; none of those tests was in PBEsol+U."}, "notes": ["The magnetic order has less symmetry than the atoms, and the modes are averaged over its domains, so any splitting that it causes is left out.", "The lines are at their harmonic, transverse frequencies. Stability away from Γ wasn't calculated. Only some are described one by one, mostly the strongest. Intensities are areas, averaged over directions and for a mole of the formula as it's written. A relative one has the largest as 100, and is null where symmetry forbids the line. Only the main shares of the kinetic energy are given. A line with no motion named may still stretch bonds.", "The remaining notes are on the crystal's structure and ground state.", "r²SCAN can choose the wrong magnetic order, or give one to a crystal that really has none."], "caution": "The crystal's structure or ground state is in some doubt; see the notes after the results.", "values": {"infrared_active_lines": 4, "strongest_line_cm-1": null}, "structure": {"cell": {"a": 5.544}, "sites": [["Ca", "2a", 0, 0, 0], ["Cu", "6c", 0.25, 0, 0.5], ["O", "8e", 0.25, 0.25, 0.25]], "relaxed_in": "r²SCAN", "starting_structure": "a calculated one from the Materials Project"}, "ground_state": {"method": "r²SCAN", "program": "dft", "energy_above_hull_meV_per_atom": 0, "magnetic_order": "antiferromagnetic"}, "notes_on_the_results": {"notes": ["Perturbation theory here doesn't take r²SCAN with spin, so the crystal was relaxed again in PBEsol+U, with a U of 7 eV on Cu. These results are for that crystal, and the structure that is given is the one from which it began. The new cell is 0.4% larger, and its gap on the k-mesh is 0.44 eV. In r²SCAN the gap is only 0.20 eV, under the 0.3 eV that we ask of an infrared spectrum. So the spectrum's numbers are only as calculated, and none but the number of lines counts as a value.", "By symmetry, the optical modes are 2Eg + 2T2g, seen in Raman spectra alone; 4T1u, seen in infrared spectra alone; and 2A2g + A2u + Eu + 3T1g + 3T2u, seen in neither.", "The Born charges, as means over directions and each element's atoms, are 2.45 for Ca, 1.71 for Cu and −1.89 for O. A flat surface's strongest phonon polariton, at which the permittivity is −1, lies at 548 cm⁻¹.", "The remaining notes are on the crystal's structure and ground state.", "In its magnetic order, a distortion strains the crystal by up to 0.2% and shifts atoms by up to 0.03 Å, which is averaged out in the structure that is given.", "Without a U, the gap in r²SCAN of a compound with moments on an open d shell can be several times too narrow."]}, "run_times": {"this_property": ["PBEsol+U single point, 2 runs (32 atoms, 24 k-points, spin-polarised): 16 to 33 s each on 4 vCPUs (AMD EPYC).", "PBEsol+U single point (32 atoms, 128 k-points, spin-polarised): 26 s on 16 vCPUs (Intel Xeon).", "PBEsol+U search for the lowest filling of the orbitals (32 atoms, 8 k-points, spin-polarised, light settings): 10 s on 4 vCPUs (AMD EPYC).", "PBEsol+U relaxation (32 atoms, 54 k-points, spin-polarised, 4 steps): 26 s on 16 vCPUs (AMD EPYC).", "PBEsol+U single point with band energies, 3 runs (32 atoms, 128 k-points, spin-polarised): from 34 s (bands at 9 k-points) to 44 s (bands at 38 k-points) on 16 vCPUs, summing to 1.9 min.", "PBEsol+U DFPT Γ-point phonons, permittivity and Born charges with their ground state (32 atoms, 72 k-points, 288-point k-mesh for the field's response in a reduced basis, spin-polarised): 43 min on 32 vCPUs (AMD EPYC).", "Together these used 24 vCPU-hours."]}}